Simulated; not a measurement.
{"formula": "FeNi2Cu", "space_group": "P4/mmm", "property": "orbital make-up of the electronic states", "method": {"name": "r²SCAN, with Löwdin's projections of the states", "program": "our DFT code", "known_error": "In our tests on 61 crystals, our DFT code and VASP agreed within 0.05 eV on a centre and 1 point on a share nine times in ten, but another choice of orbitals often changes a share by 10 to 60% of itself, and typically moves a centre by 0.1 eV, or by 0.3 for an early metal's d and 0.7 for a metal's p."}, "notes": ["Our DFT code projects the states on free atoms' orbitals, made orthogonal by Löwdin's method, and our own script averages over energy, so counts and shares are approximate.", "A shell's centre is the mean energy of the middle 80% of its filled states, over all its element's atoms, and its marks are the means around their 10% and 90% points. Its count includes its share of the bonds, so a formally empty shell has one too.", "Energies are from the Fermi level, and states are counted down to −12 eV. A shell may have gaps between its marks, so its centre is a mean and needn't be a level. Weight in a distant band can pull a mark far out, and the centre too.", "Densities of states are of both spins, and are converged to about 5%, except beside narrow peaks and in dips. Those at the Fermi level are averaged over about 0.1 eV, so beside a steep edge they take in its tail.", "The rest of the states lies in shells that aren't named, such as most elements' outer s, or in no orbital, as between the atoms. Most metals' empty p shells aren't projected on, so their neighbours' counts and shares take in part of that weight.", "The remaining notes are on the crystal's structure and ground state.", "r²SCAN puts the magnetic metals Cr, Fe and Co too low in energy beside many of their compounds, so one that has been made can seem unstable, most of all where that element is among its competing phases.", "r²SCAN can give a metal moments that are too large, or that the real one lacks, and can choose the wrong order."], "values": {"filled_shells": {"Fe 3d": {"electrons_per_atom": 6.7, "centre_eV": -3.09, "lower_mark_eV": -5.0, "upper_mark_eV": -0.8}, "Ni 3d": {"electrons_per_atom": 8.9, "centre_eV": -1.99, "lower_mark_eV": -4.0, "upper_mark_eV": -0.7}, "Cu 3d": {"electrons_per_atom": 9.8, "centre_eV": -2.95, "lower_mark_eV": -4.4, "upper_mark_eV": -1.3}}, "states_at_the_fermi_level_per_eV_per_atom": 0.6, "mean_states_per_eV_per_atom_in_ranges_from_the_fermi_level": {"−1.5 to 0 eV": 1.71, "−0.3 to 0 eV": 0.79, "0 to 0.3 eV": 0.54, "0 to 1.5 eV": 0.56}, "shares_at_the_fermi_level_percent": {"Ni 3d": 44, "Fe 3d": 27, "Cu 3d": 8, "the rest": 21}, "states_at_the_fermi_level_per_eV_per_atom_of_its_element": {"Fe 3d": 0.65, "Ni 3d": 0.53, "Cu 3d": 0.19}}, "structure": {"cell": {"a": 2.525, "c": 6.939}, "sites": [["Fe", "1a", 0, 0, 0], ["Ni", "2h", 0.5, 0.5, 0.2488], ["Cu", "1b", 0, 0, 0.5]], "relaxed_in": "r²SCAN", "starting_structure": "a calculated one from the Alexandria database"}, "ground_state": {"method": "r²SCAN", "program": "our DFT code", "energy_above_hull_meV_per_atom": 70, "magnetic_order": "ferromagnetic"}, "notes_on_the_results": {"notes": ["Within 1.5 eV of the Fermi level the density of states, per eV and atom and averaged over about 0.1 eV, is highest (2.74) at −1.00 eV. Within 1.5 eV of the Fermi level it is lowest (0.49) at +1.35 eV."]}, "run_times": {"this_property": ["Our DFT code, r²SCAN single point with density of states (4 atoms, 980 k-points, 6,760-point k-mesh for the density of states, spin-polarised): 89 s on 4 vCPUs (Intel Xeon)."]}}